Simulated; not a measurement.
{"formula": "CeIrGe3", "space_group": "I4mm", "property": "orbital make-up of the electronic states", "method": {"name": "r²SCAN, with Löwdin's projections of the states", "program": "our DFT code", "known_error": "In our tests on 61 crystals, our DFT code and VASP agreed within 0.05 eV on a centre and 1 point on a share nine times in ten, but another choice of orbitals often changes a share by 10 to 60% of itself, and typically moves a centre by 0.1 eV, or by 0.3 for an early metal's d and 0.7 for a metal's p."}, "notes": ["Our DFT code projects the states on free atoms' orbitals, made orthogonal by Löwdin's method, and our own script averages over energy, so counts and shares are approximate.", "A shell's centre is the mean energy of the middle 80% of its filled states, over all its element's atoms, and its marks are the means around their 10% and 90% points. Its count includes its share of the bonds, so a formally empty shell has one too.", "Energies are from the Fermi level, and states are counted down to −12 eV, or −17 for Ce 5d, Ge 4s and Ge 4p. A shell may have gaps between its marks, so its centre is a mean and needn't be a level. Weight in a distant band can pull a mark far out, and the centre too.", "Densities of states are of both spins, and are converged to about 5%, except beside narrow peaks and in dips. Those at the Fermi level are averaged over about 0.1 eV, so beside a steep edge they take in its tail.", "The rest of the states lies in shells that aren't named, such as most elements' outer s, or in no orbital, as between the atoms. Most metals' empty p shells aren't projected on, so their neighbours' counts and shares take in part of that weight.", "The d shell of Ce is wide enough to take in part of the neighbours' states, so its weight in the filled states and at the Fermi level can be too high.", "These states are calculated without spin–orbit coupling, which would split Ce 4f and Ir 5d.", "The remaining notes are on the crystal's structure and ground state.", "r²SCAN leaves the 4f electron of trivalent Ce at the Fermi level, which can make an insulator a metal. A partly filled 4f shell has several states in r²SCAN, and a calculation can end in one that is up to 0.1 eV per atom above the lowest.", "r²SCAN can give a metal moments that are too large, or that the real one lacks, and can choose the wrong order."], "structure": {"cell": {"a": 4.419, "c": 10.062}, "sites": [["Ce", "2a", 0, 0, 0], ["Ir", "2a", 0, 0, 0.3387], ["Ge", "2a", 0, 0, 0.5767], ["Ge", "4b", 0, 0.5, 0.2346]], "relaxed_in": "r²SCAN", "starting_structure": "a calculated one from the Materials Project"}, "values": {"filled_shells": {"Ce 5d": {"electrons_per_atom": 2.1, "centre_eV": -3.3, "lower_mark_eV": -9.2, "upper_mark_eV": -0.9}, "Ce 4f": {"electrons_per_atom": 1.2, "centre_eV": -0.56, "lower_mark_eV": -2.0, "upper_mark_eV": -0.2}, "Ir 5d": {"electrons_per_atom": 8.1, "centre_eV": -3.51, "lower_mark_eV": -5.8, "upper_mark_eV": -1.6}, "Ge 4s": {"electrons_per_atom": 1.4, "centre_eV": -8.9, "lower_mark_eV": -11.7, "upper_mark_eV": -3.3}, "Ge 4p": {"electrons_per_atom": 2.6, "centre_eV": -3.8, "lower_mark_eV": -8.2, "upper_mark_eV": -1.1}}, "states_at_the_fermi_level_per_eV_per_atom": 0.28, "mean_states_per_eV_per_atom_in_ranges_from_the_fermi_level": {"−1.5 to 0 eV": 0.5, "−0.3 to 0 eV": 0.35, "0 to 0.3 eV": 0.31, "0 to 1.5 eV": 1.64}, "shares_at_the_fermi_level_percent": {"Ge 4p": 31, "Ce 4f": 29, "Ir 5d": 16, "Ce 5d": 12, "Ge 4s": 6, "the rest": 5}, "states_at_the_fermi_level_per_eV_per_atom_of_its_element": {"Ce 5d": 0.18, "Ce 4f": 0.41, "Ir 5d": 0.23, "Ge 4s": 0.029, "Ge 4p": 0.15}}, "ground_state": {"method": "r²SCAN", "program": "our DFT code", "energy_above_hull_meV_per_atom": 0, "magnetic_order": "antiferromagnetic"}, "notes_on_the_results": {"notes": ["Within 1.5 eV of the Fermi level the density of states, per eV and atom and averaged over about 0.1 eV, is highest (4.62) at +1.35 eV. Within 1.5 eV of the Fermi level it is lowest (0.28) at the Fermi level."]}, "run_times": {"this_property": ["Our DFT code, r²SCAN single point with density of states (10 atoms, 9×9×9 k-mesh, 16×16×16 k-mesh for the density of states, spin-polarised): 9.3 min on 16 vCPUs (AMD EPYC)."]}}